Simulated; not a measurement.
{"formula": "La3ONSe2", "space_group": "C2/m", "property": "electronic permittivity and Born charges", "method": {"name": "HSE06 perturbation theory, with the ions held, on the structure from r²SCAN", "program": "dft", "known_error": "In our tests of HSE06 on 19 crystals without moments, the electronic permittivity was typically 2% from the measured one, and at worst 35% too low."}, "notes": ["The indices and the reflectance, at normal incidence, hold well below the gap and above the vibrations, and the polarisability is by Clausius and Mossotti's relation. A single permittivity is a mean over directions, and the single index and the reflectance follow from the mean electronic permittivity. The principal indices are listed lowest first, and the birefringence is their spread.", "Tensors have x along a and y in the plane of a and b, and a Born tensor is that of the atom at its site's listed position, with a row for each direction of the field. An element's sites are numbered in the structure's order.", "The structure's stability wasn't tested in HSE06.", "The remaining notes are on the crystal's structure and ground state.", "The gap in r²SCAN is typically 20 to 30% too narrow, by our tests."], "caution": "Some of these results are doubtful; see the notes after them.", "values": {"electronic_permittivity": 5.79, "refractive_index": 2.41, "principal_refractive_indices": [2.362, 2.416, 2.438], "birefringence": 0.076, "reflectance_below_the_gap": 0.17, "electronic_polarisability_Å3_per_formula_unit": 24.9, "electronic_permittivity_tensor": [[5.88, 0, 0.14], [0, 5.84, 0], [0.14, 0, 5.65]], "born_charges_e": [{"site": "La1", "mean": 4.22, "tensor": [[5.21, 0, 0.75], [0, 4.19, 0], [0.58, 0, 3.25]]}, {"site": "La2", "mean": 3.71, "tensor": [[3.57, 0, -0.37], [0, 3.68, 0], [-0.32, 0, 3.89]]}, {"site": "La3", "mean": 3.96, "tensor": [[3.77, 0, 0.02], [0, 3.98, 0], [0.05, 0, 4.11]]}, {"site": "O", "mean": -2.98, "tensor": [[-3.12, 0, 0.14], [0, -3.03, 0], [0.19, 0, -2.79]]}, {"site": "N", "mean": -3.82, "tensor": [[-4.48, 0, 0.22], [0, -3.46, 0], [0.29, 0, -3.52]]}, {"site": "Se1", "mean": -2.44, "tensor": [[-2.61, 0, -0.34], [0, -2.44, 0], [-0.44, 0, -2.29]]}, {"site": "Se2", "mean": -2.64, "tensor": [[-2.34, 0, -0.42], [0, -2.92, 0], [-0.35, 0, -2.66]]}]}, "structure": {"cell": {"a": 16.218, "b": 4.165, "c": 10.097, "beta": 94.52}, "sites": [["La", "4i", 0.0327, 0, 0.2713], ["La", "4i", 0.2044, 0, 0.6738], ["La", "4i", 0.388, 0, 0.047], ["O", "4i", 0.4721, 0, 0.8539], ["N", "4i", 0.1047, 0, 0.8165], ["Se", "4i", 0.206, 0, 0.1553], ["Se", "4i", 0.3784, 0, 0.5126]], "relaxed_in": "r²SCAN", "starting_structure": "a calculated one, made by putting other elements into a structure from the Materials Project or the Crystallography Open Database and relaxing it with the learned potential PET-OMat"}, "ground_state": {"method": "r²SCAN", "program": "dft", "energy_above_hull_meV_per_atom": 6, "magnetic_order": "none"}, "notes_on_the_results": {"notes": ["Those differ slightly, which adds to the error of any difference between the runs, and can by itself fail a check.", "The field's k-mesh was a little too coarse. So HSE06's response is corrected by two thirds of the change that r²SCAN shows from that mesh to a converged one, since HSE06's electronic permittivity changed by about that share in our tests. Uncorrected, the mean electronic permittivity is 5.68."]}, "run_times": {"this_property": ["HSE06 single point (14 atoms, 15 k-points): 14 s on 16 vCPUs (AMD EPYC).", "HSE06 DFPT permittivity and Born charges with their ground state (14 atoms, 15 k-points): 15 min on 16 vCPUs (AMD EPYC).", "r²SCAN DFPT permittivity and Born charges with their ground state (14 atoms, 15 k-points): 57 s on 16 vCPUs (AMD EPYC).", "r²SCAN DFPT permittivity and Born charges with their ground state (14 atoms, 60 k-points, further k-points of its own for the field's response): 37 s on 16 vCPUs (AMD EPYC).", "Together these used 4.4 vCPU-hours."]}}